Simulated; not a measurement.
{"formula": "PtZn5", "space_group": "Cmmm", "property": "optical response and colour of a metal", "method": {"name": "r²SCAN", "program": "dft", "known_error": "In our tests on 21 metals, its reflectance near 633 nm missed the measured one by 4 percentage points in the median, but by 19 to 28 in copper, TiN and AuAl₂, and in an earlier test by 38 in VN."}, "notes": ["The spectrum is that of independent particles, without local fields or spin–orbit coupling. The free electrons' damping isn't calculated, but taken as 0.1 eV. The transitions between bands are smeared by 0.1 eV, and their lifetimes, which would smooth peaks and dips, are left out.", "A reflectance is a flat surface's at normal incidence, and the colour is that of its mirror reflection in daylight. They and ε are means over polarisations. The film is free-standing and has that mean ε, and the sunlight is AM1.5G. The sphere is far smaller than the wavelength, and a value for a range is a mean over photon energy.", "The lowest plasmon is taken as the first energy at which ε₁ rises through zero with an ε₂ under 2, or under 5 if that zero is sharp. The strongest peak of energy loss can lie far higher. Over 8 eV ε₁ often grazes zero, so the plasmon can be many eV wide, and another zero could have counted. Its energy hasn't been tested against measurement."], "caution": "The crystal's structure or ground state is in some doubt; see the notes after the results.", "structure": {"cell": {"a": 3.83, "b": 11.546, "c": 3.789}, "sites": [["Pt", "2a", 0, 0, 0], ["Zn", "2c", 0.5, 0, 0.5], ["Zn", "4i", 0, 0.3349, 0], ["Zn", "4j", 0, 0.1687, 0.5]], "relaxed_in": "r²SCAN", "starting_structure": "a calculated one from the Alexandria database"}, "values": {"unscreened_plasma_energy_of_free_electrons_eV": 7.92, "least_unscreened_plasma_energy_over_polarisations_eV": 7.57, "polarisation_of_plasmon_and_onset": "along a", "lowest_plasmon_eV": 14.29, "interband_onset_eV": null, "reflectance_percent": {"450 nm": 66, "550 nm": 73, "633 nm": 69, "650 nm": 69}, "permittivity_at_633_nm": {"ε1": -14, "ε2": 24}, "interband_ε2": {"0.5 eV": 75, "0.75 eV": 47, "1 eV": 29, "1.25 eV": 24, "1.5 eV": 21, "2 eV": 23, "3 eV": 10, "5 eV": 6.6}, "plasmonic_quality_−ε1/ε2_at_633_nm": 0.58, "colour_CIELAB": {"L*": 88, "a*": -2, "b*": 5, "C*": 5}, "sunlight_absorbed_by_an_opaque_piece_percent": 24, "daylight_through_a_10_nm_film_percent": 20, "width_of_hyperbolic_range_eV": 0.0, "absorption_of_a_small_sphere_in_water_um2_per_um3": {"400 to 700 nm": 15, "700 to 1350 nm": 3.1}, "mean_interband_ε2_from_800_to_2500_nm": 36}, "ground_state": {"method": "r²SCAN", "program": "dft", "energy_above_hull_meV_per_atom": 55, "magnetic_order": "none"}, "notes_on_the_results": {"notes": ["The free electrons' plasma energy is 7.92 eV (8.4 along a, 7.6 along b and 7.8 along c). The plasmon is given for light polarised along a, where the crystal conducts best. With the transitions between bands, the lowest plasmon lies at 14.29 eV, where that polarisation's ε₁ rises through zero and ε₂, with the free electrons' part, is 1.2.", "For light polarised along a, the ε₂ of the transitions between bands is already over 1 at 0.3 eV, the lowest energy that is looked at, so no onset is given. A clear window, in which it stays under 1 just above the plasmon, is looked for only where the plasmon lies under 5 eV.", "At 633 nm, depending on the polarisation, it reflects 74% along a, 66% along b and 69% along c, a contrast of 8 points.", "The absorption of a small sphere of it in water has no strong, clear peak between 0.5 and 5 eV, but rises to 79 μm² per μm³ by 5 eV. The sphere's plasmon needs ε₁ near −3.5 and a small ε₂.", "The remaining notes are on the crystal's structure and ground state.", "Another structure of this formula, one from Alexandria in space group P-62m, lies 23 meV per atom below the crystal."]}, "run_times": {"this_property": ["r²SCAN single point with independent-particle optics (6 atoms, 672 k-points, 336-point k-mesh for the optics, 72 bands, k·p interpolation between the k-points): 66 s on 4 vCPUs (Intel Xeon)."]}}